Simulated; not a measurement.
{"formula": "CsBrO3", "space_group": "R3m", "property": "large polarons", "method": {"name": "r²SCAN, by Fröhlich's model and Feynman's solution of it, from the band masses, the Born charges and the vibrations at Γ", "program": "dft", "known_error": "In our tests on six simple semiconductors and halides, the electrons' coupling lay within 20% of the value that follows from measurements in five (listed by Devreese, arXiv:cond-mat/0004497) and was half of it in CuCl (whose measured phonon we took from memory), and holes, edges of d or f bands and compounds of Pb, Bi or Po weren't tested."}, "notes": ["Spin–orbit coupling is left out. Where an edge is made of the levels of Br, other than s levels, it can change that carrier's mass severalfold, and the other values change with the mass.", "Masses are in electron masses, at the polar phonons' energy from each band edge, and α is the Fröhlich coupling. The model leaves out short-range forces, which can trap a carrier whatever its α.", "Here k is in the reciprocal vectors of the cell that is given.", "The remaining notes are on the crystal's structure and ground state.", "The gap in r²SCAN is typically 20 to 30% too narrow, by our tests."], "structure": {"cell": {"a": 6.514, "c": 8.23}, "sites": [["Cs", "3a", 0, 0, 0], ["Br", "3a", 0, 0, 0.468], ["O", "9b", 0.1344, 0.8656, 0.3848]], "relaxed_in": "r²SCAN", "starting_structure": "a calculated one from the Materials Project"}, "values": {"electron_frohlich_coupling": 4.78, "electron_polaron_binding_meV": 129, "electron_polaron_mass_m_e": 3.7, "hole_frohlich_coupling": 7.36, "hole_polaron_binding_meV": null, "hole_polaron_mass_m_e": null, "mean_longitudinal_polar_phonon_meV": 25}, "ground_state": {"method": "r²SCAN", "program": "dft", "energy_above_hull_meV_per_atom": 135, "magnetic_order": "none"}, "notes_on_the_results": {"notes": ["ε∞ is 2.72 and ε₀ is 5.56, and 1/ε∞ − 1/ε₀, as a mean over directions, is 0.188. The longitudinal polar modes that screen most lie between 12 and 102 meV. One mean stands for them only roughly.", "Electrons, at the zone-boundary point k = (0, 0, 1.5): the conductivity mass is 1.0, and α uses ⟨√m⟩² = 1.0, over 2 bands. Summed over the polar modes, α is 4.78, and with a mean phonon of 25 meV the length √(ħ/2mω) is 12.3 Å. The polaron is bound by 129 meV, and its mass is 3.7. The bands' mixing, which is left out, would make the polaron heavier.", "Holes, at the zone-boundary point k = (0, 0, 1.5): the conductivity mass is 2.3, and α uses ⟨√m⟩² = 2.4. Summed over the polar modes, α is 7.36, and with a mean phonon of 26 meV the length √(ħ/2mω) is 7.8 Å. The polaron is bound by 221 meV, and its mass is 91. With the band's anisotropy, the coupling is taken to add to the polaron's mass as α = 8.34 would in a round band. The polaron's binding and mass count as no value, since so strongly coupled a carrier may well trap itself and hop, which a large polaron's model doesn't describe."]}, "run_times": {"this_property": ["r²SCAN DFPT Γ-point phonons, permittivity and Born charges with their ground state (5 atoms, 108 k-points, further k-points of its own for the field's response): 45 s on 4 vCPUs (Intel Xeon).", "r²SCAN single point with band energies (5 atoms, 108 k-points, bands at 56 k-points): 15 s on 4 vCPUs (Intel Xeon).", "Together these used 4.0 vCPU-minutes."]}}